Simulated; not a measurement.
{"formula": "C15H13ClN2O", "space_group": "P2_1", "property": "spin–orbit splittings at the band edges", "method": {"name": "r²SCAN with spin–orbit coupling", "program": "dft", "known_error": "In our tests on 11 semiconductors with no atom heavier than tellurium, r²SCAN's split-off energies were typically 5% under the measured ones (in Carrier and Wei, arXiv:cond-mat/0403409), while its gaps are usually too narrow, and its spin splittings have had only one test against measurement (Sakano et al., arXiv:1205.3005)."}, "notes": ["The bands, and so the gap, were made self-consistent with spin–orbit coupling, with no atom moved.", "Coordinates of k are in the reciprocal axes of the conventional cell.", "The remaining notes are on the crystal's structure and ground state.", "In a crystal of molecules, the gap in r²SCAN+rVV10 was typically 35 to 45% narrower than by G₀W₀ in our tests."], "structure": {"cell": {"a": 6.511, "b": 7.818, "c": 12.74, "beta": 100.1}, "sites": [["C", "2a", 0.0347, 0.0079, 0.1542], ["C", "2a", 0.097, 0.9097, 0.2446], ["C", "2a", 0.1742, 0.0351, 0.0848], ["C", "2a", 0.179, 0.5, 0.5407], ["C", "2a", 0.2804, 0.7792, 0.6973], ["C", "2a", 0.2976, 0.8393, 0.2657], ["C", "2a", 0.3006, 0.3654, 0.2468], ["C", "2a", 0.3493, 0.8734, 0.7894], ["C", "2a", 0.3508, 0.6289, 0.5295], ["C", "2a", 0.3662, 0.7372, 0.3613], ["C", "2a", 0.3729, 0.9643, 0.1031], ["C", "2a", 0.3694, 0.2709, 0.3386], ["C", "2a", 0.4207, 0.7268, 0.6326], ["C", "2a", 0.4334, 0.8653, 0.1935], ["C", "2a", 0.4412, 0.4168, 0.1825], ["H", "2a", -0.0104, 0.8848, 0.2989], ["H", "2a", 0.0547, 0.1545, 0.5394], ["H", "2a", 0.1203, 0.5631, 0.8629], ["H", "2a", 0.1288, 0.9551, 0.4896], ["H", "2a", 0.1167, 0.7455, 0.6759], ["H", "2a", 0.1372, 0.3994, 0.2251], ["H", "2a", 0.2393, 0.9133, 0.8395], ["H", "2a", 0.2599, 0.2298, 0.3887], ["H", "2a", 0.3863, 0.4913, 0.1113], ["H", "2a", 0.4116, 0.31, 0.7901], ["H", "2a", 0.4781, 0.9871, 0.0475], ["H", "2a", 0.4828, 0.5514, 0.5134], ["H", "2a", 0.497, 0.6504, 0.359], ["O", "2a", 0.2262, 0.363, 0.5874], ["N", "2a", 0.017, 0.0422, 0.5002], ["N", "2a", 0.2782, 0.747, 0.4431], ["Cl", "2a", 0.0966, 0.1611, 0.9729]], "relaxed_in": "r²SCAN+rVV10", "starting_structure": "a measured one from the Crystallography Open Database"}, "values": {"r²SCAN_gap_without_the_coupling_eV": 3.38, "r²SCAN_gap_with_the_coupling_eV": 3.38, "valence_top_at": "near k = (0.5, 0.33, 0)", "conduction_bottom_at": "zone-boundary point k = (0.5, 0, −0.5)", "valence_spin_splitting_meV": 1, "conduction_spin_splitting_meV": 0, "conduction_spin_splitting_coefficient_α_eV_Å": "under 0.05"}, "ground_state": {"method": "r²SCAN+rVV10", "program": "dft", "energy_above_hull_meV_per_atom": 229, "magnetic_order": "none"}, "notes_on_the_results": {"notes": ["Without the coupling, neither edge is a threefold level that lies clear of the other bands, so no split-off energy is given.", "Spins at the valence edge: the band's two branches lie within 1 meV of each other. The edge lies 0.134 Å⁻¹ from the zone-boundary point k = (0.5, 0.5, 0), where time reversal makes them meet, and 41 meV higher than the band there. That is more than the splitting, so the edge has been moved by something else, and no linear coefficient describes it.", "Spins at the conduction edge: the band's two branches lie within 1 meV of each other. Near the zone-boundary point k = (0.5, 0, −0.5) they have no splitting that is linear in k, or one with a coefficient under 0.05 eV Å.", "The remaining notes are on the crystal's structure and ground state.", "Its volume ends 7% smaller than in the measured structure from which it began. The calculation leaves out thermal and zero-point expansion."]}, "run_times": {"this_property": ["r²SCAN single point, 2 runs (64 atoms): 7 s (16 k-points) and 36 s (75 k-points) on 16 vCPUs.", "r²SCAN single point with band energies, 3 runs (64 atoms, 16 k-points): from 22 s (bands at 70 k-points) to 54 s (bands at 48 k-points) on 16 vCPUs, summing to 1.8 min.", "r²SCAN+SOC single point with band energies (64 atoms, 16 k-points, with a search for the band edges over many further k-points): 2.2 min on 16 vCPUs (AMD EPYC).", "Together these used 76 vCPU-minutes."]}}